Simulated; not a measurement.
{"formula": "Hf4Bi2SbP", "space_group": "P-3m1", "property": "optical response and colour of a metal", "method": {"name": "r²SCAN", "program": "dft", "known_error": "In our tests on 21 metals, its reflectance near 633 nm missed the measured one by 4 percentage points in the median, but by 19 to 28 in copper, TiN and AuAl₂, and in an earlier test by 38 in VN."}, "notes": ["The spectrum is that of independent particles, without local fields or spin–orbit coupling. The free electrons' damping isn't calculated, but taken as 0.1 eV. The transitions between bands are smeared by 0.1 eV, and their lifetimes, which would smooth peaks and dips, are left out.", "A reflectance is a flat surface's at normal incidence, and the colour is that of its mirror reflection in daylight. They and ε are means over polarisations. The film is free-standing and has that mean ε, and the sunlight is AM1.5G. The sphere is far smaller than the wavelength, and a value for a range is a mean over photon energy.", "The lowest plasmon is taken as the first energy at which ε₁ rises through zero with an ε₂ under 2, or under 5 if that zero is sharp. The strongest peak of energy loss can lie far higher. Over 8 eV ε₁ often grazes zero, so the plasmon can be many eV wide, and another zero could have counted. Its energy hasn't been tested against measurement."], "structure": {"cell": {"a": 3.966, "c": 13.585}, "sites": [["Hf", "2d", "1/3", "2/3", 0.1225], ["Hf", "2d", "1/3", "2/3", 0.4093], ["Bi", "2d", "1/3", "2/3", 0.7378], ["Sb", "1a", 0, 0, 0], ["P", "1b", 0, 0, 0.5]], "relaxed_in": "r²SCAN", "starting_structure": "a calculated one from the Open Quantum Materials Database"}, "values": {"unscreened_plasma_energy_of_free_electrons_eV": 2.4, "least_unscreened_plasma_energy_over_polarisations_eV": 2.12, "polarisation_of_plasmon_and_onset": "across c", "lowest_plasmon_eV": 17.89, "interband_onset_eV": null, "reflectance_percent": {"450 nm": 48, "550 nm": 46, "633 nm": 47, "650 nm": 48}, "permittivity_at_633_nm": {"ε1": 3.4, "ε2": 15}, "interband_ε2": {"0.5 eV": 58, "0.75 eV": 43, "1 eV": 32, "1.25 eV": 27, "1.5 eV": 24, "2 eV": 15, "3 eV": 16, "5 eV": 11}, "colour_CIELAB": {"L*": 74, "a*": -1, "b*": -1, "C*": 1}, "sunlight_absorbed_by_an_opaque_piece_percent": 47, "daylight_through_a_10_nm_film_percent": 27, "width_of_hyperbolic_range_eV": 0.0, "absorption_of_a_small_sphere_in_water_um2_per_um3": {"400 to 700 nm": 13, "700 to 1350 nm": 5.5}, "mean_interband_ε2_from_800_to_2500_nm": 35}, "ground_state": {"method": "r²SCAN", "program": "dft", "energy_above_hull_meV_per_atom": 66, "magnetic_order": "none"}, "notes_on_the_results": {"notes": ["The free electrons' plasma energy is 2.40 eV (2.5 across c and 2.1 along c). The plasmon is given for light polarised across c, where the crystal conducts best. That polarisation's ε₁ first rises through zero at 0.66 eV, but with an ε₂ of 47 that is too damped to count as a plasmon. The lowest zero that is sharp, or has little loss, is the plasmon at 17.89 eV.", "For light polarised across c, the ε₂ of the transitions between bands is already over 1 at 0.3 eV, the lowest energy that is looked at, so no onset is given. A clear window, in which it stays under 1 just above the plasmon, is looked for only where the plasmon lies under 5 eV.", "At 633 nm, by axis, ε is 6.4 + 14i across c and −2.5 + 18i along c. Depending on the polarisation, it reflects 43% across c and 55% along c, a contrast of 12 points.", "The absorption of a small sphere of it in water has no strong, clear peak between 0.5 and 5 eV, but rises to 45 μm² per μm³ by 5 eV. The sphere's plasmon needs ε₁ near −3.5 and a small ε₂.", "From 4.28 eV to 4.85 eV, ε₁ is negative for one polarisation and positive for another, and that is the widest of several such stretches. But to count as hyperbolic it has to be larger in size than ε₂ in both, and no such range is 0.05 eV wide. Within that stretch it comes nearest at 4.41 eV, where ε is 1.3 + 12i across c and −1.7 + 16i along c."]}, "run_times": {"this_property": ["r²SCAN single point with independent-particle optics (8 atoms, 450 k-points, 151 bands, k·p interpolation between the k-points): 2.9 min on 4 vCPUs (Intel Xeon)."]}}